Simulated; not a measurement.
{"formula": "YF3", "space_group": "Pm-3m", "property": "elastic stiffness", "method": {"name": "r²SCAN, from the stresses under strains of about 1% with the atoms relaxed, at 0 K", "program": "dft", "known_error": "In our tests of r²SCAN on semiconductors and insulators without moments, the bulk modulus was typically 6% from the measured one (167 crystals), and the shear modulus 4%, mostly too high (57)."}, "notes": ["The constants are the independent ones, in Voigt's notation.", "The first three moduli are a polycrystal's, as Hill's means of Reuss's and Voigt's bounds, and they give the sound speeds and the Debye temperature. The hydrostatic bulk modulus is a single crystal's, in the limit of zero pressure. The minimum conductivity is Cahill's estimate of what vibrations alone would carry in the same solid fully disordered, at high temperature, and isn't the crystal's.", "An elastically stable crystal can still have unstable vibrations.", "The remaining notes are on the crystal's structure and ground state.", "A real form can lie above another if it is made at high pressure or temperature. DFT can also misrank two forms, as r²SCAN puts rutile above anatase, and hcp Co above bcc.", "The gap of a halide in r²SCAN is typically 25 to 35% too narrow, by our tests."], "caution": "Some of these results are doubtful; see the notes after them.", "values": {"bulk_modulus_GPa": 77.6, "shear_modulus_GPa": 30.0, "young_modulus_GPa": 79.8, "poisson_ratio": 0.33, "elastically_stable": true, "elastic_constants_GPa": {"C11": 208, "C12": 12.5, "C44": 9.7}, "density_g_per_cm3": 2.94, "hydrostatic_bulk_modulus_GPa": 77.6, "bulk_modulus_bounds_GPa": [77.6, 77.6], "shear_modulus_bounds_GPa": [15.1, 44.9], "universal_anisotropy_index": 9.8, "bulk_over_shear_modulus": 2.59, "young_moduli_along_x_y_z_GPa": [206, 206, 206], "linear_compressibilities_along_x_y_z_per_TPa": [4.29, 4.29, 4.29], "longitudinal_sound_speed_km_per_s": 6.33, "transverse_sound_speed_km_per_s": 3.2, "mean_sound_speed_km_per_s": 3.58, "debye_temperature_K": 389, "minimum_lattice_thermal_conductivity_W_per_m_K": 0.94}, "measured": ["Measured on YF3 (Pnma): density 5.069 g/cm³.", "Measured on YF3 (orthorhombic YF3 type, Pnma): density 5.069 g/cm³ (X-ray density, X-ray diffraction)."], "structure": {"cell": {"a": 4.352}, "sites": [["Y", "1a", 0, 0, 0], ["F", "3d", 0.5, 0, 0]], "relaxed_in": "r²SCAN", "starting_structure": "a calculated one from the Alexandria database"}, "ground_state": {"method": "r²SCAN", "program": "dft", "energy_above_hull_meV_per_atom": 111, "magnetic_order": "none"}, "notes_on_the_results": {"notes": ["The crystal is so anisotropic that its polycrystal's shear modulus, and what follows from that, is only a rough guide.", "The remaining notes are on the crystal's structure and ground state.", "The crystal lies 111 meV per atom above another structure of this formula, a measured one (COD 4124705) in space group Pnma."]}, "run_times": {"this_property": ["r²SCAN relaxation in a fixed cell for the elastic constants, 2 runs (4 atoms, 256 k-points, 1 step): 8 s each on 4 vCPUs (AMD EPYC)."]}}